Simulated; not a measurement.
{"formula": "Ta(O2)F5", "space_group": "Imm2", "property": "Bader charges", "method": {"name": "r²SCAN+rVV10, with Bader's analysis of the density", "program": "our DFT code", "known_error": "In our tests on over 100 crystals, our DFT code's and VASP's mean charges of an element differed by 0.01 e in the median, and by about 0.3 e at most, in perchlorates, where our DFT code's match a calculation with all the electrons."}, "notes": ["Sites are numbered by element in the order of the structure's list, and are given only where an element's atoms differ by 0.05 e or more.", "A Bader charge is not an oxidation state: in a salt it's usually smaller, and in an alloy it also counts how the atoms share the space.", "Our own script averages the atoms' charges, and gives any maximum of the density on a bond between two like atoms of a non-metal or metalloid to those atoms.", "The values leave out spin–orbit coupling.", "The remaining notes are on the crystal's structure and ground state.", "Where the moments lie on non-metals, the gap in r²SCAN+rVV10 can be far narrower than a hybrid functional's.", "With spin–orbit coupling a gap in r²SCAN+rVV10 is usually too narrow, so it needn't be nearer the real one than the gap without.", "r²SCAN+rVV10 can choose the wrong magnetic order, or give one to a crystal that really has none."], "structure": {"cell": {"a": 7.182, "b": 8.109, "c": 4.161}, "sites": [["Ta", "2a", 0, 0, 0], ["O", "2b", 0, 0.5, 0.0854], ["O", "2b", 0, 0.5, 0.7954], ["F", "2a", 0, 0, 0.4587], ["F", "8e", 0.1803, 0.1599, 0.9228]], "relaxed_in": "r²SCAN+rVV10", "starting_structure": "a calculated one from the Alexandria database"}, "values": {"mean_charges_e": {"Ta": 3.25, "O": 0.0, "F": -0.65}, "charges_of_unlike_sites_e": {"F1": -0.7, "F2": -0.64}, "mean_basin_volumes_Å3": {"Ta": 9.2, "O": 15.4, "F": 15.7}}, "ground_state": {"method": "r²SCAN+rVV10", "program": "our DFT code", "energy_above_hull_meV_per_atom": 80, "magnetic_order": "antiferromagnetic"}, "notes_on_the_results": {"notes": ["The basins leave out 2% of the cell, where the density is under 0.001 electrons per bohr³."]}, "run_times": {"this_property": ["Our DFT code, r²SCAN+rVV10 single point with Bader charges (16 atoms, 180 k-points, spin-polarised): 27 s on 16 vCPUs (AMD EPYC)."]}}